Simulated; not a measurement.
{"formula": "Ba4MgIn3", "space_group": "P4/mmm", "property": "electric field gradients and quadrupole couplings", "method": {"name": "r²SCAN", "program": "dft", "known_error": "These runs use the DFT code's usual PAW data, as the ground state did."}, "notes": ["The gradients are for atoms at rest. Vzz is the tensor's principal value of largest size. A coupling is the size of eQVzz/h, for the isotope's tabulated quadrupole moment Q (Stone, IAEA, INDC(NDS)-0833, 2021). A site's number counts its element's sites in the structure's order.", "Spin–orbit coupling is left out, which can move the gradients at and beside In. In our tests it moved some heavy elements' by next to nothing, and Bi's in Bi₂Se₃ by over half.", "The gradients are those of the magnetic state, whose order, uneven filling of the orbitals or slight distortion can give a site a gradient or an asymmetry that the structure's symmetry forbids. Where it makes a site's atoms differ, the largest is given. An NQR line leaves out the hyperfine field of that order, which would split it."], "caution": "Some of these results are doubtful; see the notes after them.", "structure": {"cell": {"a": 6.057, "c": 8.616}, "sites": [["Ba", "4i", 0, 0.5, 0.2543], ["Mg", "1a", 0, 0, 0], ["In", "1b", 0, 0, 0.5], ["In", "1c", 0.5, 0.5, 0], ["In", "1d", 0.5, 0.5, 0.5]], "relaxed_in": "r²SCAN", "starting_structure": "a calculated one from the Alexandria database"}, "values": {"sites": {"Ba": {"Vzz_1e21_V_per_m2": 1.93, "asymmetry": 0.84, "isotope": "137Ba", "quadrupole_coupling_size_MHz": 11.0, "highest_NQR_line_MHz": 6.12}, "Mg": {"Vzz_1e21_V_per_m2": 0.05, "asymmetry": 0.0, "isotope": "25Mg", "quadrupole_coupling_size_MHz": 0.253, "highest_NQR_line_MHz": 0.076}, "In1": {"Vzz_1e21_V_per_m2": -6.25, "asymmetry": 0.0, "Vzz_axis": "along c", "isotope": "115In", "quadrupole_coupling_size_MHz": 117, "highest_NQR_line_MHz": 19.5}, "In2": {"Vzz_1e21_V_per_m2": 5.8, "asymmetry": 0.0, "Vzz_axis": "along c", "isotope": "115In", "quadrupole_coupling_size_MHz": 108, "highest_NQR_line_MHz": 18.0}, "In3": {"Vzz_1e21_V_per_m2": -0.94, "asymmetry": 0.0, "Vzz_axis": "along c", "isotope": "115In", "quadrupole_coupling_size_MHz": 17.6, "highest_NQR_line_MHz": 2.94}}}, "ground_state": {"method": "r²SCAN", "program": "dft", "energy_above_hull_meV_per_atom": 62, "magnetic_order": "ferrimagnetic"}, "notes_on_the_results": {"notes": ["At In3, a coarser mesh of k-points changes the gradient by 7%.", "By Löwdin's projections in the DFT code, In1's p orbital along the axis of Vzz holds 0.85 electrons, and the two across it 0.65 each on average; In2's p orbital along the axis of Vzz holds 0.64 electrons, and the two across it 0.83 each on average; In3's p orbital along the axis of Vzz holds 0.68 electrons, and the two across it 0.66 each on average. These counts move charge from anions to cations, so they compare only between sites with like neighbours, and to about 0.03 electron. In our tests an imbalance of under 0.2 electron followed the gradient poorly.", "At Ba and Mg, a coarser mesh of k-points may change the gradient by up to a quarter, or by 0.04 × 10²¹ V/m² where it is small.", "Where the asymmetry is near 1, Vzz's sign and axis say little.", "The remaining notes are on the crystal's structure and ground state.", "DFT often gives a metal weak moments that the real one lacks, so this one's may not be real."]}, "run_times": {"this_property": ["r²SCAN single point with electric field gradients (8 atoms, 1,280 k-points, spin-polarised): 2.8 min on 4 vCPUs (Intel Xeon).", "r²SCAN single point with electric field gradients on a coarser k-mesh as a check (8 atoms, 640 k-points, spin-polarised): 92 s on 4 vCPUs (Intel Xeon).", "r²SCAN single point, 2 runs (8 atoms, 256 k-points, spin-polarised): 86 s to 1.8 min each on 4 vCPUs (AMD EPYC).", "Together these used 30 vCPU-minutes."]}}